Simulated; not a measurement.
{"formula": "MoS2", "space_group": "P6_3/mmc", "property": "a dopant's or impurity's charge states, levels and formation energy", "of": {"defect": "As on Mo's site"}, "series": ["Guests on Mo's site in MoS2 (P6_3/mmc)", "As on Mo's site in different crystals"], "results": {"r²SCAN+rVV10": {"method": {"name": "r²SCAN+rVV10 supercell at one k-point, searched from several starting structures in PBEsol, corrected for its size, and set against HSE06's band edges, with the energies of the states that are stable or nearly so from a larger supercell of 114 atoms at four k-points", "program": "VASP 6.6.1 for the supercells and the alignment of the band edges, and our DFT code for the host's permittivities, gap in HSE06 and competing phases, with our own scripts for the search, the relaxations and the size correction", "known_error": "As it's run here, 16 levels of single donors were 0.12 eV from measured ones on average, or 39% of their mean depth. It gave no value for 4 more, which may be the harder ones. The tests of the method as it's run here weren't blind: the calculation, and our rules for which values count, were refined after results on those cases had been seen, though nothing was fitted to them. With earlier builds and no larger supercell, a blind test missed our pass mark on 20 donors, whose depths were 0.15 eV from measured ones on average (75% of the mean depth). Formation energies were checked only for 8 interstitial 3d metals in Si, and were 0.43 eV (16%) from measured ones on average, and mostly too low.", "formation_energies": "They are VASP's, all lowered by 0.02 eV, which is our DFT code's difference from it on single points at a charge of −1, each with its own elements. That is because VASP's PAW files here are lighter."}, "values": {"host_band_gap_in_HSE06_eV": 1.48, "stable_charges": [0, -1, -2], "transition_levels": [{"charges": "0/-1", "above_valence_band_eV": 0.32, "below_conduction_band_eV": 1.16}, {"charges": "-1/-2", "above_valence_band_eV": 1.27, "below_conduction_band_eV": 0.21}], "formation_energy_with_fermi_level_at_valence_band_top_eV": {"0": 3.18, "-1": 3.5, "-2": 4.76}, "formation_energy_with_fermi_level_in_mid_gap_eV": 2.76, "growth_for_these_energies": {"favours_the_defect": "most", "chemical_potentials_from_elements_at_0_K_eV": {"As": -0.43, "Mo": -2.97}, "in_equilibrium_with": ["elemental S", "solid As₂S₃ from the Materials Project"]}, "unpaired_electrons": {"0": 1, "-1": 0, "-2": 1}}, "bader_charges": {"method": "Bader's partition of r²SCAN+rVV10's density in our DFT code, on VASP's structures and spins, in units of e. They are usually much smaller than formal charges.", "by_the_cell's_charge": {"0": {"guest": 0.95, "atom_that_it_replaces": 1.32, "nearest_neighbours": [{"element": "S", "count": 6, "mean_charge": -0.61, "in_the_perfect_crystal": -0.66}]}, "−1": {"guest": 0.89, "atom_that_it_replaces": 1.32, "nearest_neighbours": [{"element": "S", "count": 6, "mean_charge": -0.64, "in_the_perfect_crystal": -0.66}]}, "−2": {"guest": 0.92, "atom_that_it_replaces": 1.32, "nearest_neighbours": [{"element": "S", "count": 6, "mean_charge": -0.69, "in_the_perfect_crystal": -0.66}]}}}, "second_code": {"method": "Our DFT code repeated the stable states in r²SCAN+rVV10 as single points on VASP's structures and spins, with its own PAW files and its own energies of the elements. It then searched each for a lower electronic state, with the spin free and the atoms held. The structures, the band edges, any change in a larger supercell and any hydrogen-like estimate are taken from the first calculation, so those aren't checked.", "levels_above_valence_band": {"(0/−1)": {"VASP_eV": 0.32, "dft_eV": 0.31, "difference_as_percent_of_the_gap": -0.7}, "(−1/−2)": {"VASP_eV": 1.27, "dft_eV": 1.26, "difference_as_percent_of_the_gap": -0.9}}, "formation_energy_from_the_elements_in_mid_gap": {"VASP_eV": 5.33, "dft_eV": 5.3, "difference_as_percent": -0.4}, "search_by_charge": {"0": "It found no state more than 0.05 eV lower.", "−1": "It found no state more than 0.05 eV lower.", "−2": "It found no state more than 0.05 eV lower."}}, "g0w0": {"method": "Our DFT code ran G₀W₀ from r²SCAN, without spin–orbit coupling, on the host's own cell, with a k-mesh of 5×5×2, and on the defect's closed shells, with the supercell's 54 sites and one k-point. A closed shell's quasiparticle gives the level with the atoms held, and our own code corrects that for the cell's size, taking its charge as a point. It also adds the change that treating the layers as dielectric slabs makes to r²SCAN+rVV10's level in that cell. VASP's energy of the relaxation that follows is added where an electron leaves, and subtracted where one arrives. A level that takes several electrons at once is the mean of its steps. These levels weren't converged in the cell's size or checked against measurements, and a d or f level can depend strongly on the functional from which G₀W₀ starts.", "host's_gap_eV": 1.41, "levels": {"(0/−1)": {"r²SCAN+rVV10's_level_as_percent_of_HSE06's_gap": 22, "G₀W₀'s_level_above_its_valence_band_eV": 0.29, "as_percent_of_its_gap": 21, "steps": [{"from_charge": -1, "to_charge": 0, "G₀W₀'s_level_with_the_atoms_held_eV": 0.34, "r²SCAN+rVV10's_relaxation_energy_eV": 0.0, "change_in_a_larger_supercell_eV": -0.05}]}, "(−1/−2)": {"r²SCAN+rVV10's_level_as_percent_of_HSE06's_gap": 86, "G₀W₀'s_level_above_its_valence_band_eV": 1.26, "as_percent_of_its_gap": 89, "steps": [{"from_charge": -1, "to_charge": -2, "G₀W₀'s_level_with_the_atoms_held_eV": 1.32, "r²SCAN+rVV10's_relaxation_energy_eV": 0.03, "change_in_a_larger_supercell_eV": -0.03}]}}}}, "HSE06": {"method": {"name": "HSE06 supercell at one k-point, with the atoms relaxed from where r²SCAN+rVV10 left them after a search in PBEsol, and corrected for its size, with r²SCAN+rVV10's changes of energy in a larger supercell of 114 atoms at four k-points", "program": "Our DFT code, after the semilocal runs in VASP 6.6.1, with our own scripts for the search, the relaxations and the size correction", "known_error": "As it's run here, 19 levels of single donors were 0.10 eV from measured ones on average, or 32% of their mean depth. It gave no value for 1 more, which may be the harder ones. The tests of the method as it's run here weren't blind: the calculation, and our rules for which values count, were refined after results on those cases had been seen, though nothing was fitted to them. With an earlier build of VASP, no larger supercell and the atoms held, a blind test missed our pass mark on 20 donors, whose depths were 0.13 eV from measured ones on average (59% of the mean depth)."}, "values": {"host_band_gap_eV": 1.35, "stable_charges": [0, -1, -2], "transition_levels": [{"charges": "0/-1", "above_valence_band_eV": 0.18, "below_conduction_band_eV": 1.17}, {"charges": "-1/-2", "above_valence_band_eV": 1.16, "below_conduction_band_eV": 0.19}]}}, "DD-RSH-CAM": {"method": {"name": "DD-RSH-CAM supercell at one k-point, with the atoms relaxed from where r²SCAN+rVV10 left them after a search in PBEsol, and corrected for its size, with r²SCAN+rVV10's changes of energy in a larger supercell of 114 atoms at four k-points", "program": "Our DFT code, after the semilocal runs in VASP 6.6.1, with our own scripts for the search, the relaxations and the size correction", "known_error": "As it's run here, 20 levels of single donors were 0.15 eV from measured ones on average, or 50% of their mean depth, and mostly too deep. The tests of the method as it's run here weren't blind: the calculation, and our rules for which values count, were refined after results on those cases had been seen, though nothing was fitted to them. With an earlier build of VASP, no larger supercell and the atoms held, a blind test missed our pass mark on 17 donors, whose depths were 0.19 eV from measured ones on average (79% of the mean depth)."}, "values": {"host_band_gap_eV": 1.38, "stable_charges": [0, -1, -2], "transition_levels": [{"charges": "0/-1", "above_valence_band_eV": 0.22, "below_conduction_band_eV": 1.16}, {"charges": "-1/-2", "above_valence_band_eV": 1.18, "below_conduction_band_eV": 0.2}], "capture_of_a_carrier": {"check_of_the_relaxation_energy": {"method": "r²SCAN+rVV10 in VASP, on its own structures, corrected for each cell's size", "in_the_first_supercell_at_one_k_point_eV": 0.06, "in_114_atoms_with_four_k_points_eV": 0.01}, "charge_before": 0, "captures": "electron", "zero_phonon_line_eV": 1.16, "relaxation_energy_eV": 0.02, "mean_phonon_energy_meV": null, "huang_rhys_factor": null, "classical_barrier_to_nonradiative_capture_eV": null, "emission_peak_if_radiative_eV": 1.14, "emission_width_at_300_K_eV": 0.07}}}}, "formation_energy_from_the_elements_in_mid_gap": {"about": "The guest comes from its element at 0 K, and any atom that it replaces returns to its own, so no compound limits their chemical potentials. The Fermi level is in the middle of HSE06's gap, and each method has its own lowest charge there. The elements have r²SCAN's structures and magnetic orders in each method, but for weak moments and moves worth under 0.05 eV, and any change that r²SCAN found in a larger supercell is added in each. Unless it's noted otherwise, the r²SCAN and rev-vdW-DF2 values are VASP's, shifted by our DFT code's difference from it on single points in r²SCAN. The HSE06 value comes from the same code and supercells as its levels, with no dispersion forces. The rev-vdW-DF2 value comes from single points in VASP on r²SCAN's structures and spins, at each charge within 0.5 eV of the lowest in r²SCAN. HSE06's and rev-vdW-DF2's formation energies haven't been checked against measurements. HSE06's value rests on elemental Mo, and a hybrid is poorly suited to a metal with partly filled d bands.", "r²SCAN+rVV10": {"program": "VASP, shifted towards our DFT code", "charge": -1, "energy_eV": 5.3}, "HSE06": {"program": "our DFT code", "charge": -1, "energy_eV": 5.36, "by_charge_with_fermi_level_at_valence_band_top_eV": {"0": 5.85, "−1": 6.03, "−2": 7.19}}, "rev-vdW-DF2": {"program": "VASP, shifted towards our DFT code", "charge": -1, "energy_eV": 4.86}, "agreement": {"on_the_sign": "they agree", "spread_eV": 0.5, "spread_as_percent_of_the_mean_size": 10}}, "explaining_quantities": {"about": "These are for the first supercell, and the charges that came out stable, except those whose energy is only an estimate. Each functional relaxes from the last one's structure, and stops once it's predicted to gain under 8 meV more (16 in r²SCAN, after its first step), so distances may be a few hundredths of an Å off its own minimum, or still the last one's. One k-point can split bonds that should be equal, by as much as 6% for a soft centre in a narrow gap, and so a splitting of that size doesn't show a real distortion. A guest's move off its site may be false too. Orbitals are Kohn–Sham ones at the supercell's one k-point, which misses the band edges, and count from that functional's own valence-band top with no correction for the cell's charge, so they aren't transition levels. The nearest atoms needn't all be bonded.", "host_band_edges_on_r²SCAN+rVV10's_structure_with_the_mean_potentials_aligned": {"r²SCAN+rVV10": {"valence_band_top_eV": 0.0, "conduction_band_bottom_eV": 1.02}, "HSE06": {"valence_band_top_eV": -0.29, "conduction_band_bottom_eV": 1.19}}, "host_static_permittivity_in_r²SCAN_principal_values": [5.8, 14.8, 14.8], "r²SCAN+rVV10": {"moments_and_shares": "within VASP's atomic spheres", "nearest_atoms_of_the_replaced_atom_Å": {"S": [2.4, 2.4, 2.4, 2.4, 2.4, 2.41]}, "by_charge": {"0": {"no_atom_moved_in_this_functional": true, "nearest_atoms_Å": {"S": [2.42, 2.43, 2.44, 2.45, 2.47, 2.49]}, "guest_off_its_site_Å": 0.05, "largest_move_of_a_host_atom_Å": 0.09, "the_cell's_moment_μB": 1, "moment_on_the_guest_μB": -0.01, "highest_filled_orbital": {"eV": -0.24, "percent_on_the_guest": 1}, "lowest_empty_orbital": {"eV": 0.05, "percent_on_the_guest": 2}}, "-1": {"no_atom_moved_in_this_functional": true, "nearest_atoms_Å": {"S": [2.39, 2.39, 2.4, 2.4, 2.6, 2.61]}, "guest_off_its_site_Å": 0.26, "largest_move_of_a_host_atom_Å": 0.11, "the_cell's_moment_μB": 0, "highest_filled_orbital": {"eV": 0.22, "percent_on_the_guest": 2}, "lowest_empty_orbital": {"eV": 0.88, "percent_on_the_guest": 6}}, "-2": {"no_atom_moved_in_this_functional": true, "nearest_atoms_Å": {"S": [2.45, 2.47, 2.47, 2.47, 2.48, 2.48]}, "guest_off_its_site_Å": 0.02, "largest_move_of_a_host_atom_Å": 0.09, "the_cell's_moment_μB": 1, "moment_on_the_guest_μB": 0.03, "highest_filled_orbital": {"eV": 0.91, "percent_on_the_guest": 6}, "lowest_empty_orbital": {"eV": 1.12, "percent_on_the_guest": 5}}}}, "HSE06": {"moments_and_shares": "Hirshfeld's and Voronoi's, in our DFT code", "nearest_atoms_of_the_replaced_atom_Å": {"S": [2.39, 2.39, 2.39, 2.39, 2.39, 2.39]}, "by_charge": {"0": {"nearest_atoms_Å": {"S": [2.39, 2.4, 2.41, 2.42, 2.46, 2.47]}, "guest_off_its_site_Å": 0.06, "largest_move_of_a_host_atom_Å": 0.09, "the_cell's_moment_μB": 1, "moment_on_the_guest_μB": 0.01, "highest_filled_orbital": {"eV": -0.35, "percent_on_the_guest": 3}, "lowest_empty_orbital": {"eV": 0.41, "percent_on_the_guest": 3}}, "-1": {"nearest_atoms_Å": {"S": [2.37, 2.37, 2.37, 2.37, 2.58, 2.6]}, "guest_off_its_site_Å": 0.25, "largest_move_of_a_host_atom_Å": 0.1, "the_cell's_moment_μB": 0, "highest_filled_orbital": {"eV": 0.17, "percent_on_the_guest": 3}, "lowest_empty_orbital": {"eV": 1.35, "percent_on_the_guest": 7}}, "-2": {"nearest_atoms_Å": {"S": [2.44, 2.44, 2.45, 2.45, 2.46, 2.46]}, "guest_off_its_site_Å": 0.01, "largest_move_of_a_host_atom_Å": 0.08, "the_cell's_moment_μB": 1, "moment_on_the_guest_μB": 0.05, "highest_filled_orbital": {"eV": 1.07, "percent_on_the_guest": 6}, "lowest_empty_orbital": {"eV": 1.51, "percent_on_the_guest": 0}}}}, "DD-RSH-CAM": {"moments_and_shares": "Hirshfeld's and Voronoi's, in our DFT code", "nearest_atoms_of_the_replaced_atom_Å": {"S": [2.39, 2.39, 2.39, 2.39, 2.39, 2.39]}, "by_charge": {"0": {"nearest_atoms_Å": {"S": [2.39, 2.4, 2.41, 2.42, 2.46, 2.47]}, "guest_off_its_site_Å": 0.06, "largest_move_of_a_host_atom_Å": 0.09, "the_cell's_moment_μB": 1, "moment_on_the_guest_μB": 0.01, "highest_filled_orbital": {"eV": -0.31, "percent_on_the_guest": 3}, "lowest_empty_orbital": {"eV": 0.45, "percent_on_the_guest": 3}}, "-1": {"nearest_atoms_Å": {"S": [2.37, 2.37, 2.38, 2.38, 2.58, 2.59]}, "guest_off_its_site_Å": 0.25, "largest_move_of_a_host_atom_Å": 0.1, "the_cell's_moment_μB": 0, "highest_filled_orbital": {"eV": 0.18, "percent_on_the_guest": 3}, "lowest_empty_orbital": {"eV": 1.36, "percent_on_the_guest": 7}}, "-2": {"no_atom_moved_in_this_functional": true, "nearest_atoms_Å": {"S": [2.44, 2.45, 2.45, 2.46, 2.46, 2.47]}, "guest_off_its_site_Å": 0.02, "largest_move_of_a_host_atom_Å": 0.09, "the_cell's_moment_μB": 1, "moment_on_the_guest_μB": 0.05, "highest_filled_orbital": {"eV": 1.04, "percent_on_the_guest": 6}, "lowest_empty_orbital": {"eV": 1.53, "percent_on_the_guest": 0}}}}}, "structure": {"host": {"relaxed_in": "r²SCAN+rVV10", "relaxed_by": "our DFT code", "cell": {"a": 3.173, "c": 12.436}, "sites": [["Mo", "2c", "1/3", "2/3", 0.25], ["S", "4f", "1/3", "2/3", 0.6249]], "starting_structure": "a measured one from the Crystallography Open Database"}, "defect_in_r²SCAN+rVV10": {"supercell_vectors_Å": [[9.52, 0.0, 0.0], [4.76, 8.244, 0.0], [0.0, 0.0, 12.436]], "the_16_nearest_atoms_from_the_guest_by_charge_Å": {"0": [["S", -0.05, 1.88, 1.52], ["S", -0.05, 1.88, -1.55], ["S", 1.61, -1.01, 1.52], ["S", 1.61, -1.0, -1.55], ["S", -1.68, -0.99, 1.52], ["S", -1.68, -0.98, -1.55], ["Mo", 1.57, 2.77, -0.02], ["Mo", 3.19, -0.03, -0.02], ["Mo", -1.62, 2.78, -0.02], ["Mo", 1.62, -2.81, -0.02], ["Mo", -3.28, -0.04, -0.02], ["Mo", -1.69, -2.83, -0.02], ["S", 3.14, 1.81, 1.53], ["S", 3.14, 1.81, -1.56], ["S", -0.03, -3.67, 1.52], ["S", -3.2, 1.81, 1.52]], "-1": [["S", -0.26, 1.81, 1.54], ["S", 1.44, -1.13, 1.54], ["S", 1.43, -1.13, -1.56], ["S", -0.26, 1.81, -1.56], ["S", -1.84, -1.07, 1.49], ["S", -1.84, -1.07, -1.52], ["Mo", 1.37, 2.67, -0.01], ["Mo", 3.0, -0.14, -0.01], ["Mo", -1.82, 2.7, -0.01], ["Mo", 1.42, -2.93, -0.01], ["Mo", -1.86, -2.91, -0.01], ["Mo", -3.45, -0.15, -0.01], ["S", 2.94, 1.7, 1.54], ["S", 2.94, 1.7, -1.56], ["S", -3.38, 1.71, 1.52], ["S", -0.21, -3.79, 1.52]], "-2": [["S", -1.64, -0.95, 1.56], ["S", 0.01, 1.92, 1.54], ["S", -1.64, -0.95, -1.58], ["S", 1.67, -0.96, 1.54], ["S", 1.67, -0.95, -1.56], ["S", 0.01, 1.93, -1.56], ["Mo", -1.57, 2.81, -0.01], ["Mo", -3.22, 0.0, -0.01], ["Mo", -1.61, -2.79, -0.01], ["Mo", 1.64, -2.77, -0.01], ["Mo", 1.61, 2.82, -0.01], ["Mo", 3.25, -0.02, -0.01], ["S", -3.15, 1.85, 1.53], ["S", 0.03, -3.66, 1.53], ["S", -3.15, 1.85, -1.55], ["S", 0.03, -3.66, -1.55]]}}}, "notes": {"on all the methods": ["Charges from +1 to −3 were calculated, in a supercell of 54 atoms whose images lie 9.5 Å apart. There, at one mean-value k-point, away from Γ, VASP relaxed 43 defect structures with PBEsol, and then, with r²SCAN+rVV10, the best at each charge that the defect held. A relaxation stops, often at its first step in the second functional, once it is predicted to gain under 4 meV more in the first or 8 meV in the second (16 after its first step), and that gain is counted. One that runs out of steps may have up to 50 meV left. The size correction (after Kumagai and Oba) uses a static permittivity of 5.8 to 14.8 by axis. That correction takes the crystal as uniform, and served for the search's comparisons of sites, structures and spins in PBEsol and r²SCAN+rVV10, and for relaxation energies. For the formation energies and levels it was then replaced, in each functional and supercell, by a like correction for a Gaussian charge in a stack of dielectric slabs, one for each layer, with 0.7 Å of vacuum between them and the same overall permittivities. That includes a dipole across the nearest gap between layers, whose size was matched to the far atoms' potentials. None of the tests against measurements used the slabs. Of the structures in PBEsol, 20 began from random distortions, at charges of +1, 0, −1, −2 and −3. Where PBEsol left other forms near the best there, the lowest few were relaxed in r²SCAN+rVV10 too. That stage found no clearly lower state that is counted. Since the first supercell's size can decide between close structures, two more of them, at charges of 0 and −2, were relaxed in r²SCAN+rVV10 in a larger one too. No clearly lower state came of that.", "Each layer's mean position in its plane was held, since in a supercell one defect can make whole layers slide, as it couldn't in a large crystal. That near the conduction-band bottom, and at so high a charge, (−1/−2) may not lie in the gap at all, given the error of the correction for the cell's size.", "Only the nearest neighbours are listed, so longer bonds may be left out.", "Every value leaves out spin–orbit coupling, which in r²SCAN+rVV10 hardly changes the host's gap.", "The host was relaxed with its symmetry kept. On a coarser k-mesh that both codes took, VASP's gap with the supercell's PAW files differs from our DFT code's in HSE06 by +0.013 eV (+0.9%), and in DD-RSH-CAM by +0.011 eV (+0.7%).", "DD-RSH-CAM's share of exact exchange comes from the electronic permittivity in r²SCAN, and wasn't made self-consistent. Fitted to the screening in the random-phase approximation on r²SCAN's bands, its inverse range is 1.39 Å⁻¹.", "The search can still miss a lower structure. In 91 settled defects of a random sample, twelve further random starting structures at each charge that they held lowered the least energy at some Fermi level by over 0.1 eV in 11, in r²SCAN's first supercell. The median of those falls was 0.4 eV (17% of the gap), and the largest 1.9 eV. Counting unstable charges too, 27 of 424 states fell by over 0.1 eV. This record's values include no such further random structures.", "To scale any error here, 0.1 eV is 6.8% of this crystal's gap in HSE06. The tests and other runs of ours that the methods' notes cite mostly used earlier builds of the programs."], "on r²SCAN+rVV10": ["Aligned by the mean electrostatic potential, HSE06's valence-band top lies 0.29 eV below r²SCAN+rVV10's, and its conduction-band bottom 0.17 eV above r²SCAN+rVV10's, whose gap is 1.02 eV with the supercell's settings. Unless it is said below, a deep level stays put while those edges move, so its depth changes by that edge's shift.", "With r²SCAN+rVV10, VASP also relaxed the states that are stable or nearly so in a larger supercell, of 114 atoms whose images lie 13.8 Å apart, and corrected them likewise. That changed their energies by −0.05 eV at +1, −0.11 eV at 0, −0.15 eV at −1 and −0.19 eV at −2. In that cell they and the perfect crystal were last relaxed with four k-points in place of one, which by itself changed their energies by up to 0.01 eV. But at +1 the run with four can't be used, as it didn't finish, moved the far atoms too or brought one of the defect's levels into a band. So the energy there is less sure, and takes that change from the nearest charge that has its own. The results include those changes, while the structures and the relaxation that follows a capture are the first cell's. Any other charge takes the change of the nearest one that was repeated. Counting from the valence-band top, the first cell alone gave (0/−1) at 0.37 eV; (−1/−2) at 1.30 eV. A still larger cell might move the formation energy by up to as much again, either way.", "No positive state was found to be stable in the gap (though the crossing (+1/0) lies only 0.13 eV inside the valence band).", "At a charge of 0, with one unpaired electron and 83% of the atoms' spin on four Mo, it has 6 S at 2.42 to 2.49 Å, where Mo had 6 S at 2.40 Å. At a charge of −1, it has 6 S at 2.39 to 2.61 Å, where Mo had 6 S at 2.40 Å, and lies 0.3 Å off the site. At a charge of −2, with one unpaired electron, it has 6 S at 2.45 to 2.48 Å, where Mo had 6 S at 2.40 Å.", "The atoms then move, by 1.9 amu^½ Å in mass-weighted distance, and give 0.06 eV to phonons, so the emission peaks at 1.10 eV. They relax too little within the cell for the phonons' energy to be told from noise, but by a classical estimate the band is 0.13 eV wide at half its height at 300 K. As it came, that energy is 24 meV, for a Huang–Rhys factor of 2.3, which is only for information. The two states' parabolas cross 5.4 eV up, which is the classical barrier to capture without light. Any error in HSE06's gap passes into these energies. With so little relaxation the barrier can't be told from noise either. In our tests of an earlier version of this method in GaN, emission peaks were 0.15 to 0.9 eV too low, or 4 to 26% of its gap.", "These numbers aren't settled, and are only for information. With the Fermi level at the valence-band top, the formation energy came out at 3.31 eV at a charge of +1 and 6.82 eV at −3.", "The chemical potentials rest on energies at 0 K in r²SCAN+rVV10, by our DFT code, of the elements, the host and any competing phases, each relaxed within its symmetry and searched for lower magnetic states in small cells. Those phases were picked from lists of known and predicted crystals by earlier calculations and learned potentials' estimates, so one may have been missed. Unmeasured cells that seem to be only the host with a little of the guest weren't counted."], "on HSE06": ["Our DFT code then relaxed the perfect cell and six of the defect's structures in HSE06, on the same lattice but without dispersion forces. The perfect cell's atoms moved by up to 0.02 Å, which gained 0.14 eV, and the defect's structures were given the same moves beforehand. The valence-band top and the gap of 1.35 eV are HSE06's by our DFT code for the crystal's own cell, whose atoms were relaxed likewise, but on a k-mesh and with its symmetry kept. That narrowed the gap by 0.13 eV.", "At each structure's end our DFT code searched for a lower electronic state, with the net spin free. The atoms were held in that search, so it can miss a state that is lower only once they have moved. At a charge of −3 it found a state 0.04 eV lower, with a net moment of 0.0 μB, which isn't counted, since a carrier is in a band or a wide orbital there, which gains too much by exchange with itself in so small a cell.", "With r²SCAN+rVV10, VASP also relaxed the states that are stable or nearly so in a larger supercell, of 114 atoms whose images lie 13.8 Å apart, and corrected them likewise. That changed their energies by −0.05 eV at +1, −0.11 eV at 0, −0.15 eV at −1 and −0.19 eV at −2. In that cell they and the perfect crystal were last relaxed with four k-points in place of one, which by itself changed their energies by up to 0.01 eV. But at +1 the run with four can't be used, as it didn't finish, moved the far atoms too or brought one of the defect's levels into a band. So the energy there is less sure, and takes that change from the nearest charge that has its own. HSE06 wasn't run in that cell, and its energies at those charges are given the same changes. Any other charge takes the change of the nearest one that was repeated.", "No positive state was found to be stable in the gap (though the crossing (+1/0) lies only 0.38 eV inside the valence band).", "Counting from the valence-band top, the study from r²SCAN+rVV10's energies, in HSE06's gap of 1.48 eV on r²SCAN's structure, has (0/−1) at 0.32 eV; (−1/−2) at 1.27 eV.", "At a charge of 0, with one unpaired electron and 86% of the atoms' spin on four Mo, it has 6 S at 2.39 to 2.47 Å, where Mo had 6 S at 2.39 Å. At a charge of −1, it has 6 S at 2.37 to 2.60 Å, where Mo had 6 S at 2.39 Å, and lies 0.3 Å off the site. At a charge of −2, with one unpaired electron, it has 6 S at 2.45 Å, where Mo had 6 S at 2.39 Å.", "The defect's own relaxation in HSE06 gained 0.01 eV at +1, 0.02 eV at 0, 0.01 eV at −1, 0.01 eV at −2 and 0.01 eV at −3.", "By the forces that set off that motion, the phonons' mean energy is 41 meV, and so the Huang–Rhys factor is 2.2. That makes the band 0.14 eV wide at half its height in the cold, and 0.17 eV at 300 K. The two states' parabolas cross 3.2 eV up, which is the classical barrier to capture without light. Any error in HSE06's gap passes into these energies. Stiff modes rule the phonons' mean energy, so the Huang–Rhys factor is a lower bound. This hybrid's light, as it's calculated here, wasn't checked against measurement."], "on DD-RSH-CAM": ["Our DFT code then relaxed the perfect cell and six of the defect's structures in DD-RSH-CAM, on the same lattice but without dispersion forces. The perfect cell's atoms moved by up to 0.02 Å, which gained 0.14 eV, and the defect's structures were given the same moves beforehand. The valence-band top and the gap of 1.38 eV are DD-RSH-CAM's by our DFT code for the crystal's own cell, whose atoms were relaxed likewise, but on a k-mesh and with its symmetry kept. That narrowed the gap by 0.11 eV. DD-RSH-CAM's share of exact exchange falls from 100% at short range to 8% at long range, which is the inverse of the crystal's electronic permittivity, and is half way between at 0.3 Å. Where a band edge is made of d levels whose shell isn't full, DD-RSH-CAM's gap can be far too wide: by 1 to 3 eV in the monoxides from MnO to NiO (Liu et al., 2020, J. Phys.: Condens. Matter 32, 015502). In our tests it is 0.7 eV too wide in TiO₂, whose shell is empty, and in LiCoO₂, whose cobalt has no moment, it is 6.5 eV where HSE06 gives 4.2.", "At each structure's end our DFT code searched for a lower electronic state, with the net spin free. The atoms were held in that search, so it can miss a state that is lower only once they have moved. At a charge of −3 it found a state 0.04 eV lower, with a net moment of 0.0 μB, which isn't counted, since a carrier is in a band or a wide orbital there, which gains too much by exchange with itself in so small a cell.", "With r²SCAN+rVV10, VASP also relaxed the states that are stable or nearly so in a larger supercell, of 114 atoms whose images lie 13.8 Å apart, and corrected them likewise. That changed their energies by −0.05 eV at +1, −0.11 eV at 0, −0.15 eV at −1 and −0.19 eV at −2. In that cell they and the perfect crystal were last relaxed with four k-points in place of one, which by itself changed their energies by up to 0.01 eV. But at +1 the run with four can't be used, as it didn't finish, moved the far atoms too or brought one of the defect's levels into a band. So the energy there is less sure, and takes that change from the nearest charge that has its own. DD-RSH-CAM wasn't run in that cell, and its energies at those charges are given the same changes. Any other charge takes the change of the nearest one that was repeated.", "No positive state was found to be stable in the gap (though the crossing (+1/0) lies only 0.36 eV inside the valence band).", "Counting from the valence-band top, the study from r²SCAN+rVV10's energies, in HSE06's gap of 1.5 eV, has (0/−1) at 0.32 eV; (−1/−2) at 1.27 eV.", "At a charge of 0, with one unpaired electron and 85% of the atoms' spin on four Mo, it has 6 S at 2.39 to 2.47 Å, where Mo had 6 S at 2.39 Å. At a charge of −1, it has 6 S at 2.37 to 2.59 Å, where Mo had 6 S at 2.39 Å. At a charge of −2, with one unpaired electron, it has 6 S at 2.44 to 2.47 Å, where Mo had 6 S at 2.39 Å.", "The defect's own relaxation in DD-RSH-CAM gained 0.01 eV at +1, 0.01 eV at 0, 0.01 eV at −1, 0.00 eV at −2 and 0.01 eV at −3.", "The atoms then move, by 1.8 amu^½ Å in mass-weighted distance, and give 0.02 eV to phonons, so the emission peaks at 1.14 eV. They relax too little within the cell for the phonons' energy to be told from noise, but by a classical estimate the band is 0.07 eV wide at half its height at 300 K. As it came, that energy is 47 meV, for a Huang–Rhys factor of 0.4, which is only for information. The two states' parabolas cross 18.8 eV up, which is the classical barrier to capture without light. Any error in DD-RSH-CAM's gap passes into these energies. With so little relaxation the barrier can't be told from noise either. This hybrid's light, as it's calculated here, wasn't checked against measurement."]}, "run_times": ["HSE06 single point, with a search for lower states, in our DFT code (54 atoms): 192 s on 8 vCPUs (AMD EPYC).", "HSE06 relaxation, with a search for lower states, in our DFT code, 7 runs (54 atoms): 106 to 2,093 s each on 8 vCPUs (AMD EPYC, Intel Xeon).", "HSE06 band edges of the host in our DFT code (6 atoms): 6 s on 16 vCPUs (AMD EPYC).", "HSE06 relaxation of the host's own cell in our DFT code (6 atoms): 13 s on 8 vCPUs (AMD EPYC).", "HSE06 band edges of the host in our DFT code (6 atoms): 16 s on 8 vCPUs (Intel Xeon).", "DD-RSH-CAM single point, with a search for lower states, in our DFT code, 2 runs (54 atoms): 179 to 242 s each on 8 vCPUs (AMD EPYC, Intel Xeon).", "DD-RSH-CAM relaxation, with a search for lower states, in our DFT code, 7 runs (54 atoms): 112 to 1,055 s each on 8 vCPUs (AMD EPYC, Intel Xeon).", "DD-RSH-CAM band edges of the host in our DFT code (6 atoms): 6 s on 16 vCPUs (AMD EPYC).", "DD-RSH-CAM relaxation of the host's own cell in our DFT code (6 atoms): 11 s on 8 vCPUs (AMD EPYC).", "DD-RSH-CAM band edges of the host in our DFT code (6 atoms): 17 s on 8 vCPUs (Intel Xeon).", "HSE06 single point, with a search for lower states, in our DFT code (54 atoms): 10 s on one H100.", "HSE06 relaxation, with a search for lower states, in our DFT code (54 atoms): 18 s on one H100.", "HSE06 single point of a reference in our DFT code, 2 runs (1 to 2 atoms): 11 to 28 s each on 8 vCPUs (AMD EPYC).", "r²SCAN+rVV10 single point, with a search for lower states, in our DFT code, 4 runs (54 atoms): 63 to 128 s each on 8 vCPUs (AMD EPYC).", "r²SCAN+rVV10 single point of a reference in our DFT code, 2 runs (1 to 2 atoms): 4 to 7 s each on 8 vCPUs (AMD EPYC, Intel Xeon).", "G₀W₀ of the host in our DFT code (6 atoms): 5 s on 32 vCPUs (AMD EPYC).", "G₀W₀ of a doped supercell in our DFT code (54 atoms): 131 s on 16 vCPUs (AMD EPYC)."]}